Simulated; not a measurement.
{"formula": "Cs5CuO2Se", "space_group": "P4/mmm", "property": "electric field gradients and quadrupole couplings", "method": {"name": "r²SCAN+rVV10", "program": "dft", "known_error": "In our tests on 74 crystals, 83 quadrupole couplings of various elements lay typically 10% from the measured ones, and within 25% four times in five, though small ones can be far off."}, "notes": ["The gradients are for atoms at rest. Vzz is the tensor's principal value of largest size. A coupling is the size of eQVzz/h, for the isotope's tabulated quadrupole moment Q (Stone, IAEA, INDC(NDS)-0833, 2021). A site's number counts its element's sites in the structure's order.", "The remaining notes are on the crystal's structure and ground state.", "r²SCAN binds monovalent Cu in oxides too weakly against divalent Cu and the metal, by about 0.1 eV for each Cu atom in our test against measurement. So it makes Cu₂O unstable against CuO and Cu, though the real one is stable.", "r²SCAN+rVV10 puts Cu's and Ag's filled d levels too high, so such a compound's gap is typically 0.6 to 1.1 eV too narrow, and can close."], "values": {"sites": {"Cs1": {"Vzz_1e21_V_per_m2": -19.2, "asymmetry": 0.0, "isotope": "133Cs", "quadrupole_coupling_size_MHz": 1.59, "highest_NQR_line_MHz": 0.34}, "Cs2": {"Vzz_1e21_V_per_m2": -20.9, "asymmetry": 0.01, "isotope": "133Cs", "quadrupole_coupling_size_MHz": 1.74, "highest_NQR_line_MHz": 0.372}, "Cu": {"Vzz_1e21_V_per_m2": -10.9, "asymmetry": 0.0, "Vzz_axis": "along c (towards a neighbouring O)", "isotope": "63Cu", "quadrupole_coupling_size_MHz": 57.8, "highest_NQR_line_MHz": 28.9}, "O": {"Vzz_1e21_V_per_m2": 5.77, "asymmetry": 0.0, "isotope": "17O", "quadrupole_coupling_size_MHz": 3.57, "highest_NQR_line_MHz": 1.07}, "Se": {"Vzz_1e21_V_per_m2": -1.15, "asymmetry": 0.0}}}, "structure": {"cell": {"a": 5.816, "c": 9.361}, "sites": [["Cs", "1a", 0, 0, 0], ["Cs", "4i", 0, 0.5, 0.2635], ["Cu", "1b", 0, 0, 0.5], ["O", "2g", 0, 0, 0.3098], ["Se", "1c", 0.5, 0.5, 0]], "relaxed_in": "r²SCAN+rVV10", "starting_structure": "a calculated one, made by putting other elements into a structure from the Materials Project or the Crystallography Open Database and relaxing it with the learned potential PET-OMat"}, "ground_state": {"method": "r²SCAN+rVV10", "program": "dft", "energy_above_hull_meV_per_atom": 9, "magnetic_order": "none"}, "notes_on_the_results": {"notes": ["By Löwdin's projections, Cu's d orbitals hold 9.54 electrons, and dxy + dx²−y² − (dxz + dyz)/2 − dz² is +0.37, with z along the axis of Vzz. These counts move charge from anions to cations, so they compare only between sites with like neighbours, and to about 0.03 electron. A positive imbalance makes Vzz more positive, but uneven p orbitals, which aren't counted, often outweigh it."]}, "run_times": {"this_property": ["r²SCAN+rVV10 single point with electric field gradients (9 atoms, 128 k-points): 32 s on 4 vCPUs (Intel Xeon).", "r²SCAN+rVV10 single point (9 atoms, 128 k-points): 16 s on 4 vCPUs (AMD EPYC).", "Together these used 3.2 vCPU-minutes."]}}